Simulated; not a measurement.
{"property": "formation energy and charge levels of a defect in a 2D semiconductor or insulator", "host": "monolayer GeS (puckered)", "formula": "GeS", "defect": "Sb on a site of S", "symbol": "Sb_S", "series": ["Atoms on a site of S, in monolayer GeS, with what is put in changing", "Monolayers with Sb on the site of an anion, with the host changing"], "method": "Plane-wave PAW DFT in our DFT code, on a free-standing monolayer that repeats only in its plane, with no symmetry and no vibrations. r²SCAN+rVV10 made 87 rough relaxations in a cell of 48 sites at one k-point, from different sites, remade bonds, random moves and net spins, and from the lowest neutral shapes among 120 relaxations in a learned potential. The search had no starts from the learned potential PET-MAD. In 3,051 other cases its starts gave a neutral form over 0.1 eV (4% of a typical gap) below the other first starts' in 1.0%, and such a form of another defect in 2.4%. That test covered only neutral states. r²SCAN+rVV10 relaxed the lowest few at each charge in the main cell of 100 sites at Γ, and HSE06, which has no dispersion here, relaxed the lowest few of those, and each charge's shape at the next. r²SCAN+rVV10 also tried HSE06's lowest. rev-vdW-DF2 relaxed only r²SCAN+rVV10's lowest, or failing that HSE06's. Each of these three functionals has its own lattice, which is held. Forces were brought under 0.025 eV/Å. The charges from −2 to +2 were tried. The screened hybrid is a single point on HSE06's structure. It is r²SCAN with a share of exact exchange that follows the sheet's calculated screening, from 12% at short range to 100% at long range. Spin–orbit coupling is only in the values that name it, which are single points with any moment along the normal. Each listed charge's lowest state in the main cell was tested by our DFT code's search for lower electronic states. A charged cell is corrected to a lone defect by our own form of the dielectric-slab correction (after Komsa and others, Phys. Rev. X 4, 031044), with r²SCAN+rVV10's static polarisabilities and the far atoms' potentials.", "lab_check_and_known_error": "This kind missed its lab check for levels, sites and ionisation energies, and passed it for the type of doping. The levels were measured by tunnelling in Mo and W dichalcogenides on substrates, while these sheets are free, and are themselves uncertain by 0.1 to 0.35 eV. With spin–orbit shifts added, HSE06's one-electron levels missed 21 measured depths by 0.30 eV on average (14% of the gap, against a mark of 10%), mostly by being shallower, and ordered 87% of clearly different pairs rightly. Its charge transition levels missed 12 by 0.29 eV (15%), the screened hybrid's by 0.27 (14%), and both ordered only 55% rightly. HSE06 had the measured type of doping in 24 of 26 cases, and the site, shape or spin in 10 of 14, some of them measured on thicker crystals, and two hosts' ionisation energies missed by 3% on average. Before doubtful measurements were set aside those were 25 of 29, 10 of 15 and, for three hosts, 6%. No formation energy was checked against a measurement. In r²SCAN+rVV10, and mostly in Mo and W dichalcogenides, a cell about twice as large moved formation energies and levels by 0.02 eV on average (under 1% of the mean energy or gap), though a shallow carrier's can move by 0.2. In that functional VASP repeated 49 formation energies to 0.02 eV on average (0.7% of their mean size), and 99 levels to under 0.01 eV (0.3% of the gap). In 59 cases from across this kind, a search with three times the starts found an HSE06 state that was over 0.1 eV lower (4% of a typical gap) at 10 of 195 charges, by up to 0.85 eV, though at none in a Mo or W dichalcogenide.", "definitions": "A defect counts as named while its guests stay near their sites and no other atom leaves its own by most of a bond. Other defects of the same atoms, such as swaps, weren't searched in full. Charge transition levels are thermodynamic, between the lowest shapes and spins found at each charge, and include the weakly screened energy of charging a sheet in vacuum. Of the band gaps, only the screened hybrid's and G₀W₀'s have that energy too, so a level just beyond another method's edge (a negative depth) can be inside a free sheet's gap. The screened hybrid's depths can be a few tenths of an eV too large, as its gap is mostly wider than G₀W₀'s and lacks spin–orbit coupling. A substrate or a dielectric would narrow the gap, and make donors and acceptors shallower. A carrier spreads over the cell if its mean weight on the outer half of the atoms is over 60% of that on all. A charge that is only such a carrier isn't counted, and a method that doesn't hold a charge has no value for its levels. A defect that is positive at mid-gap acts as a donor, and one that is negative as an acceptor, while a neutral one may still be a deep trap. There two charges are given where a level lies within 0.1 eV, and a neutral defect's spread carrier counts as given up. The screening length is 2π times the in-plane polarisability. One-electron levels are Kohn–Sham eigenvalues above that method's valence band, aligned by the far atoms with no charge correction. They're among the ten bands on either side of the last filled one, less those that spread over the cell. Without spin or spin–orbit coupling each holds two electrons. HSE06's solid reservoirs have r²SCAN+rVV10's cells, which are scaled to its own minimum unless they hold layers, chains or molecules. In a limit that is rich in one of the host's elements, the monolayer sets the other's, and no further compound is considered. A method in which the monolayer is unstable against its elements has no such limits. Heights count from the bent sheet, and nearest atoms are in Å from the defect's middle, with z along the normal. Moments are Hirshfeld's. A small v is a vacancy.", "notes": ["Sb_S(+2) is counted, in r²SCAN+rVV10 and the runs that start from it, with another shape. There: One Sb lies 0.91 Å outwards and 0.64 Å sideways from a site of S, with 5 Ge at 2.81, 2.84, 2.94, 2.97 and 3.02 Å. The sheet bends by 0.4 Å across the cell.", "Sb_S(+2) fits the model of its charge poorly, so its correction is less sure.", "In r²SCAN+rVV10 the level to the charge -2 lies well inside the conduction band, and isn't listed."], "host_values": {"lattice_constants_Å": {"HSE06": [3.543, 4.653], "r²SCAN+rVV10": [3.533, 4.606], "rev-vdW-DF2": [3.67, 4.376]}, "bonds_in_HSE06_Å": {"Ge–S": [2.4, 2.41]}, "band_gap_eV": {"HSE06": 2.46, "screened hybrid": 3.46, "r²SCAN+rVV10": 1.98, "rev-vdW-DF2": 1.65, "r²SCAN+rVV10 with spin–orbit coupling": 1.96, "G₀W₀ from r²SCAN, on HSE06's structure": 3.44}, "valence_band_from_the_vacuum_eV": {"HSE06": -5.59, "screened hybrid": -6.14, "r²SCAN+rVV10": -5.34, "rev-vdW-DF2": -5.16, "r²SCAN+rVV10 with spin–orbit coupling": -5.34}, "static_screening_length_in_r²SCAN+rVV10_Å": 34.8, "carriers_trapped_by_the_perfect_sheet": {"about": "In the same cells and methods, the sheet with no defect was searched for a pair of holes or of electrons that traps itself, from joined atoms and broken bonds, and in HSE06 for a single carrier, from a few distortions. A positive depth means that they are lower trapped than in the band, and a negative one that the state is metastable. No barrier to trapping was calculated, and none of this was checked against a measurement.", "states": [{"carriers": "an electron", "structure_in_HSE06": "No bond is made or broken. The sheet bends by 0.1 Å across the cell. The largest moment is 0.28 μB, on Ge.", "transition": "(0/-1)", "below_the_conduction_band_eV": {"HSE06": -0.33, "screened hybrid": 0.19}}, {"carriers": "two electrons", "structure_in_HSE06": "One S lies 0.87 Å outwards and 0.64 Å sideways from a site of S, with 2 Ge at 2.31 Å. From it, that site's other neighbours are 1 Ge at 3.06 Å. Of the host's atoms, these have drawn apart: Ge–S from 2.41 to 3.12 Å and Ge–S from 2.41 to 3.13 Å. The sheet bends by 0.4 Å across the cell.", "transition": "(0/-2)", "below_the_conduction_band_eV": {"HSE06": -0.29, "screened hybrid": 0.2, "r²SCAN+rVV10": -0.5}}, {"carriers": "a hole", "structure_in_HSE06": "No bond is made or broken. The sheet bends by 0.2 Å across the cell. The largest moment is 0.40 μB, on Ge.", "transition": "(+1/0)", "above_the_valence_band_eV": {"HSE06": -0.45, "screened hybrid": 0.01}}, {"carriers": "two holes", "structure_in_HSE06": "One S lies 0.40 Å outwards and 1.13 Å sideways from a site of S, with 3 Ge at 2.27, 2.50 and 2.58 Å. From it, that site's other neighbours are 1 Ge at 4.03 Å. The sheet bends by 0.5 Å across the cell.", "transition": "(+2/0)", "above_the_valence_band_eV": {"HSE06": -0.61, "screened hybrid": -0.24, "r²SCAN+rVV10": -0.97}}]}, "formation_energy_eV_per_formula_unit": {"HSE06": -0.44, "r²SCAN+rVV10": -0.32, "rev-vdW-DF2": -0.46}}, "formation_energy_when_neutral_eV": {"from solid Sb (R-3m) and α-S": {"HSE06": 2.03, "r²SCAN+rVV10": 2.07, "rev-vdW-DF2": 2.0}, "on the two limits": "They are lower bounds, since a guest's own compounds with the host's elements may form first, which can raise them by several eV.", "Ge-rich, with Sb from solid Sb (R-3m)": {"HSE06": 1.58, "r²SCAN+rVV10": 1.75, "rev-vdW-DF2": 1.54}, "S-rich, with Sb from solid Sb (R-3m)": {"HSE06": 2.03, "r²SCAN+rVV10": 2.07, "rev-vdW-DF2": 2.0}}, "charge_with_the_Fermi_level_at_mid_gap": {"HSE06": "0 or -1", "screened hybrid": "0 or -1", "r²SCAN+rVV10": "0 or -1", "rev-vdW-DF2": "0 or -1"}, "charges_stable_within_the_gap": {"HSE06": [1, 0, -1], "screened hybrid": [1, 0, -1]}, "charge_transition_levels": [{"transition": "(+2/+1)", "from_the_vacuum_eV": {"HSE06": -6.3, "screened hybrid": -6.46, "r²SCAN+rVV10": -6.37, "rev-vdW-DF2": -5.94, "r²SCAN+rVV10 with spin–orbit coupling": -6.38}, "above_the_valence_band_eV": {"HSE06": -0.71, "screened hybrid": -0.31, "r²SCAN+rVV10": -1.04, "rev-vdW-DF2": -0.78, "r²SCAN+rVV10 with spin–orbit coupling": -1.05}, "below_the_conduction_band_eV": {"HSE06": 3.16, "screened hybrid": 3.77, "r²SCAN+rVV10": 3.02, "rev-vdW-DF2": 2.44, "r²SCAN+rVV10 with spin–orbit coupling": 3.0}, "notes_on_the_results": {"caution": ["In HSE06 and the screened hybrid the perfect sheet's own level for trapped holes is deeper than this one or within 0.2 eV of it, so in this step the defect holds them little better, if at all. At the charge +2, r²SCAN+rVV10 has another shape or spin than HSE06, and rev-vdW-DF2 starts from that."]}}, {"transition": "(+1/0)", "from_the_vacuum_eV": {"HSE06": -5.27, "screened hybrid": -5.45, "r²SCAN+rVV10": -5.27, "rev-vdW-DF2": -5.06, "r²SCAN+rVV10 with spin–orbit coupling": -5.27}, "above_the_valence_band_eV": {"HSE06": 0.32, "screened hybrid": 0.69, "r²SCAN+rVV10": 0.06, "rev-vdW-DF2": 0.1, "r²SCAN+rVV10 with spin–orbit coupling": 0.07}, "below_the_conduction_band_eV": {"HSE06": 2.14, "screened hybrid": 2.77, "r²SCAN+rVV10": 1.92, "rev-vdW-DF2": 1.56, "r²SCAN+rVV10 with spin–orbit coupling": 1.89}}, {"transition": "(0/-1)", "from_the_vacuum_eV": {"HSE06": -4.36, "screened hybrid": -4.41, "r²SCAN+rVV10": -4.36, "rev-vdW-DF2": -4.38, "r²SCAN+rVV10 with spin–orbit coupling": -4.35}, "above_the_valence_band_eV": {"HSE06": 1.23, "screened hybrid": 1.74, "r²SCAN+rVV10": 0.98, "rev-vdW-DF2": 0.77, "r²SCAN+rVV10 with spin–orbit coupling": 0.99}, "below_the_conduction_band_eV": {"HSE06": 1.23, "screened hybrid": 1.73, "r²SCAN+rVV10": 1.0, "rev-vdW-DF2": 0.88, "r²SCAN+rVV10 with spin–orbit coupling": 0.97}}], "agreement_of_the_methods": "HSE06, r²SCAN+rVV10 and rev-vdW-DF2 agree on the sign of the formation energy from the elements, and span 0.07 eV, or 3% of the largest. HSE06, screened hybrid, r²SCAN+rVV10 and rev-vdW-DF2 agree on its charge at mid-gap, though a level lies close to there. From the vacuum, the 4 functionals' (+2/+1) levels span 0.52 eV, or 21% of HSE06's gap. From the vacuum, the 4 functionals' (+1/0) levels span 0.39 eV, or 16% of HSE06's gap. From the vacuum, the 4 functionals' (0/-1) levels span 0.05 eV, or 2% of HSE06's gap.", "states": [{"charge": 2, "method": "HSE06", "net_spin_μB": 1, "structure": "One Sb lies 0.91 Å outwards and 0.82 Å sideways from a site of S, with 4 Ge at 2.68, 2.92 (×2) and 3.00 Å. From it, that site's other neighbours are 1 Ge at 3.63 Å. The sheet bends by 0.5 Å across the cell.", "largest_moments_μB": ["Sb 0.28", "Ge 0.22", "Ge 0.14", "S 0.10"], "Bader_charges_e": ["Sb +0.09"], "one_electron_levels_in_the_gap_eV": {"HSE06": ["0.06: up, filled, 44% on Ge, 35% on S, 20% on Sb", "1.45: up, empty, 55% on Ge, 31% on S, 13% on Sb", "2.21: up, empty, 58% on Ge, 34% on S, 9% on Sb", "0.90: down, empty, 47% on Ge, 30% on S, 23% on Sb", "1.51: down, empty, 56% on Ge, 31% on S, 13% on Sb"], "r²SCAN+rVV10 with spin–orbit coupling": ["0.30: empty", "0.53: empty", "0.66: empty"]}, "charge_correction_eV": 2.57, "nearest_atoms": ["Sb -0.12 -0.39 1.50", "Ge -1.73 1.99 0.97", "Ge 0.18 -0.19 -1.39", "Ge -1.48 -2.45 0.46", "Ge 2.04 2.42 0.75", "Ge 1.91 -2.44 0.69", "S 3.61 0.65 0.58", "S -3.47 0.43 0.62", "S -1.64 2.67 -1.30"], "next_states_found": [{"higher_by_eV": {"HSE06": 0.04}, "net_spin_μB": 1, "structure": "One Sb lies 0.93 Å outwards and 0.81 Å sideways from a site of S, with 5 Ge at 2.74, 2.89, 2.98, 3.00 and 3.04 Å. The sheet bends by 0.4 Å across the cell."}, {"higher_by_eV": {"HSE06": 0.22}, "net_spin_μB": 1, "structure": "One Sb lies 0.14 Å outwards and 0.53 Å sideways from a site of S, with 5 Ge at 2.75, 2.84 (×2) and 2.89 (×2) Å. The sheet bends by 0.6 Å across the cell."}]}, {"charge": 1, "method": "HSE06", "net_spin_μB": 0, "structure": "One Sb lies 0.06 Å inwards and 0.23 Å sideways from a site of S, with 4 Ge at 2.73 (×2), 2.74 and 3.07 Å. The sheet bends by 0.5 Å across the cell.", "Bader_charges_e": ["Sb -0.02"], "one_electron_levels_in_the_gap_eV": {"HSE06": ["1.06: empty, 40% on Ge, 30% on S, 30% on Sb"], "r²SCAN+rVV10 with spin–orbit coupling": ["0.62 (×2): empty"]}, "charge_correction_eV": 0.67, "nearest_atoms": ["Sb 0.00 0.00 0.65", "Ge -2.04 1.65 1.41", "Ge 2.03 1.68 1.38", "Ge -0.02 -0.58 -2.00", "Ge 1.67 -2.58 0.57", "Ge -1.73 -2.58 0.59", "S -1.75 2.50 -0.82", "S 1.75 2.53 -0.86", "S 1.82 -2.09 -1.70", "S 3.64 0.06 0.70", "S -1.85 -2.10 -1.69", "S -3.66 0.05 0.72"], "next_states_found": [{"higher_by_eV": {"HSE06": 0.02}, "net_spin_μB": 0, "structure": "One Sb lies 0.90 Å outwards and 0.71 Å sideways from a site of S, with 4 Ge at 2.75 (×2), 2.88 and 2.94 Å. Around a taken site of S, Ge–Ge has closed from 3.91 to 3.44 Å. The sheet bends by 0.3 Å across the cell."}, {"higher_by_eV": {"HSE06": 0.2}, "net_spin_μB": 0, "structure": "One Sb lies 0.88 Å outwards and 0.32 Å sideways from a site of S, with 3 Ge at 2.72 (×2) and 2.91 Å. The sheet bends by 0.2 Å across the cell. Its moments are opposed (a broken-symmetry state), so this isn't a true gap between multiplets."}]}, {"charge": 0, "method": "HSE06", "net_spin_μB": 1, "structure": "One Sb lies 0.21 Å outwards and 0.17 Å sideways from a site of S, with 3 Ge at 2.71 Å. The sheet bends by 0.2 Å across the cell.", "largest_moments_μB": ["Sb 0.46", "Ge 0.11", "Ge 0.06", "Ge 0.06"], "Bader_charges_e": ["Sb -0.17"], "one_electron_levels_in_the_gap_eV": {"HSE06": ["0.30: up, filled, 38% on Ge, 34% on S, 28% on Sb", "0.05: down, filled, 47% on Ge, 39% on S, 14% on Sb", "1.21: down, empty, 41% on Ge, 37% on Sb, 22% on S"], "r²SCAN+rVV10 with spin–orbit coupling": ["0.03: filled", "0.27: filled", "0.83: empty"]}, "nearest_atoms": ["Sb 0.00 0.00 1.24", "Ge 0.00 -0.64 -1.38", "Ge -2.06 1.74 1.59", "Ge 2.05 1.74 1.59", "Ge 1.77 -2.79 1.10", "Ge -1.77 -2.79 1.10", "S 1.78 2.47 -0.69", "S -1.78 2.47 -0.69", "S -3.67 0.05 1.01", "S 3.66 0.05 1.01", "S 1.81 -2.19 -1.20", "S -1.82 -2.19 -1.20"], "next_states_found": [{"higher_by_eV": {"HSE06": 0.1}, "net_spin_μB": 1, "structure": "One Sb lies 0.78 Å outwards and 0.30 Å sideways from a site of S, with 3 Ge at 2.69, 2.74 and 2.81 Å."}]}, {"charge": -1, "method": "HSE06", "net_spin_μB": 0, "structure": "One Sb lies 0.66 Å outwards and 0.28 Å sideways from a site of S, with 3 Ge at 2.71 (×2) and 2.73 Å. The sheet bends by 0.3 Å across the cell.", "Bader_charges_e": ["Sb -0.33"], "one_electron_levels_in_the_gap_eV": {"HSE06": ["0.26: filled, 50% on Ge, 26% on Sb, 24% on S", "0.44: filled, 45% on Ge, 30% on S, 25% on Sb", "0.56: filled, 46% on Ge, 30% on Sb, 24% on S"], "r²SCAN+rVV10 with spin–orbit coupling": ["0.17 (×2): filled", "0.40 (×2): filled", "0.52 (×2): filled"]}, "charge_correction_eV": 0.67, "nearest_atoms": ["Sb 0.00 0.00 1.85", "Ge 0.00 -0.39 -0.85", "Ge -1.98 1.84 1.66", "Ge 1.98 1.84 1.66", "Ge 1.80 -2.72 1.32", "Ge -1.80 -2.72 1.32", "S 1.78 2.54 -0.68", "S -1.78 2.54 -0.68", "S 1.80 -2.06 -0.95", "S -1.80 -2.06 -0.95", "S -3.65 0.17 1.15", "S 3.65 0.17 1.15"]}], "lowest_neutral_shapes_of_the_search": [{"method": "r²SCAN+rVV10, roughly, in the small cell", "above_the_lowest_eV": 0.0, "net_spin_μB": 1, "structure": "One Sb lies 0.24 Å outwards and 0.15 Å sideways from a site of S, with 3 Ge at 2.70 Å. The sheet bends by 0.2 Å across the cell."}, {"method": "r²SCAN+rVV10, roughly, in the small cell", "above_the_lowest_eV": 0.04, "net_spin_μB": 1, "structure": "One Sb lies 0.78 Å outwards and 0.28 Å sideways from a site of S, with 3 Ge at 2.67, 2.73 and 2.83 Å."}, {"method": "r²SCAN+rVV10, roughly, in the small cell", "above_the_lowest_eV": 0.44, "net_spin_μB": 1, "structure": "One Ge lies 0.70 Å inwards and 1.34 Å sideways from a site of S, with 2 S at 2.33 Å, 1 Sb at 2.56 Å and 1 Ge at 2.60 Å. From it, that site's other neighbours are 1 Ge at 3.90 Å. One Sb lies 1.51 Å outwards and 0.40 Å sideways from a site of S, with 2 Ge at 2.56 and 2.72 Å. A site of Ge is empty, and around it S–S is 3.53 Å, against 3.53 Å in the perfect sheet. Those two sites are 2.41 Å apart. The sheet bends by 0.3 Å across the cell."}], "run_times": ["r²SCAN+rVV10 single point in our DFT code (48 atoms): 17 s on 4 vCPUs (AMD EPYC).", "r²SCAN+rVV10 rough relaxations of the search, up to eight in turn, in our DFT code, 18 runs (48 atoms): 109 to 2,194 s each on 4 vCPUs (AMD EPYC 9755).", "relaxations with a learned potential, and not DFT (48 atoms): 5 s on one shared H100.", "r²SCAN+rVV10 single point in our DFT code, 6 runs (100 atoms): 32 to 92 s each on 16 vCPUs (AMD EPYC, AMD EPYC 9755, Intel Xeon, Intel Xeon 6975P-C).", "r²SCAN+rVV10 relaxation in our DFT code, 14 runs (100 atoms): 106 to 408 s each on 16 vCPUs (AMD EPYC 9755, Intel Xeon 6975P-C, Intel Xeon Platinum 8488C).", "HSE06 single point in our DFT code (100 atoms): 12 s on one H200.", "HSE06 relaxation in our DFT code, 18 runs (100 atoms): 13 to 61 s each on one H100.", "HSE06 search for a lower electronic state in our DFT code, 7 runs (100 atoms): 25 to 34 s each on one H100.", "r²SCAN+rVV10 search for a lower electronic state in our DFT code, 6 runs (100 atoms): 179 to 301 s each on 16 vCPUs (AMD EPYC 9755).", "screened hybrid single point in our DFT code (100 atoms): 23 s on one H200.", "screened hybrid single point with a search for a lower electronic state in our DFT code, 4 runs (100 atoms): 34 to 70 s each on one H100.", "rev-vdW-DF2 single point in our DFT code (100 atoms): 49 s on 16 vCPUs (Intel Xeon).", "rev-vdW-DF2 relaxation with a search for a lower electronic state in our DFT code, 4 runs (100 atoms): 134 to 339 s each on 16 vCPUs (AMD EPYC 9755).", "r²SCAN+rVV10 spin–orbit single point in our DFT code (100 atoms): 9 s on one H200.", "r²SCAN+rVV10 spin–orbit single point with a search for a lower electronic state in our DFT code, 4 runs (100 atoms): 12 to 25 s each on one H100."]}